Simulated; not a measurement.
{"material": "amorphous Co₅₇B₃₂P₁₁", "nominal_atomic_percent": {"B": 32.0, "Co": 57.0, "P": 11.0}, "how_its_cells_were_made": "The learned potential PET-OMat-S 1.0 cooled 4 melts of about 100 atoms (starting temperature 2500 to 2700 K) at 70 to 73 K/ps, with its pressure corrected to DFT's, to 45% of their starting temperature, and then to 300 K in a few ps. VASP, in r²SCAN at one k-point, with collinear spin from a ferromagnetic start, then relaxed each glass's atoms and volume at 0 K. So fast a quench leaves more disorder than a real glass has, and the composition may really crystallise or unmix.", "cell": "Number 2 of 4. One cell's values scatter about the glass's.", "atoms_in_the_cell": {"B": 32, "Co": 57, "P": 11}, "structure": {"method": "A learned potential's quench, relaxed in r²SCAN by VASP.", "cubic_cell_side_angstrom": 9.691, "positions_angstrom": {"B": [[1.59, 0.98, 5.59], [9.51, 0.72, 8.47], [7.46, 6.47, 8.29], [1.45, 9.62, 2.34], [0.54, 6.67, 2.43], [1.58, 4.05, 1.7], [6.19, 7.18, 1.78], [1.85, 6.87, 5.0], [2.63, 9.0, 0.2], [9.21, 8.03, 6.92], [6.72, 4.94, 5.9], [8.46, 3.75, 8.93], [0.03, 3.95, 0.55], [1.14, 3.62, 3.53], [5.52, 8.19, 5.48], [8.59, 2.05, 5.55], [1.62, 6.87, 8.9], [1.94, 1.61, 2.41], [1.66, 4.62, 6.52], [7.29, 1.0, 6.27], [2.5, 7.58, 7.54], [6.97, 1.12, 8.04], [8.93, 8.91, 4.2], [8.79, 5.33, 8.04], [2.15, 2.19, 4.29], [6.95, 2.72, 8.87], [9.14, 9.08, 0.07], [4.03, 9.2, 5.93], [0.25, 2.33, 9.26], [4.87, 2.21, 1.41], [9.6, 4.68, 6.58], [9.68, 7.55, 5.28]], "Co": [[8.22, 6.13, 6.22], [3.07, 3.65, 7.56], [3.47, 9.31, 8.06], [8.07, 1.19, 0.13], [6.82, 3.01, 5.37], [1.07, 8.13, 3.62], [4.92, 4.49, 6.01], [3.44, 1.41, 6.07], [3.39, 4.86, 0.6], [5.14, 3.38, 9.38], [2.24, 2.76, 0.2], [7.58, 8.41, 5.64], [3.12, 6.02, 6.43], [2.15, 5.56, 2.98], [8.57, 6.97, 3.57], [2.79, 0.34, 3.88], [8.93, 9.44, 2.19], [6.89, 4.55, 7.84], [5.96, 6.12, 0.04], [3.79, 6.93, 8.76], [0.98, 8.77, 8.25], [7.96, 9.04, 8.04], [4.55, 6.31, 2.42], [0.66, 4.13, 8.3], [1.07, 0.64, 0.47], [1.52, 1.51, 7.74], [0.75, 2.87, 5.8], [6.57, 8.37, 3.34], [3.47, 0.8, 1.4], [8.54, 2.25, 7.56], [3.81, 7.82, 4.48], [0.83, 6.53, 6.96], [0.44, 1.02, 3.9], [5.57, 2.31, 7.22], [5.78, 9.49, 6.96], [7.54, 3.54, 0.98], [2.77, 3.97, 4.9], [6.05, 0.59, 1.9], [1.05, 5.7, 0.65], [4.59, 8.36, 0.86], [5.34, 0.56, 4.64], [6.91, 5.44, 2.41], [3.29, 3.08, 2.57], [9.48, 0.3, 6.19], [2.01, 8.68, 5.95], [7.69, 0.79, 4.24], [6.08, 6.43, 4.68], [8.76, 3.05, 3.87], [5.87, 6.79, 7.12], [1.04, 8.06, 1.07], [7.25, 8.33, 0.59], [0.21, 2.45, 1.78], [6.03, 2.77, 3.02], [0.46, 5.28, 4.8], [9.39, 4.84, 2.45], [5.43, 0.88, 9.32], [9.14, 7.08, 9.04]], "P": [[2.91, 6.93, 1.1], [3.68, 1.76, 8.38], [8.42, 6.5, 1.29], [5.65, 8.29, 8.7], [4.58, 5.09, 8.11], [4.66, 2.69, 4.76], [4.45, 9.13, 2.86], [7.87, 1.77, 2.27], [3.99, 5.69, 4.4], [5.24, 4.28, 1.69], [7.84, 4.92, 4.28]]}}, "density": {"method": "The volume that VASP's r²SCAN gave after the learned potential's quench.", "known_error": "Against 31 measured amorphous metals it was 3% high on average, and its root-mean-square error in a change was 9%.", "g_per_cm3": 7.38}}